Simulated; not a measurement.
{"formula": "Sr2Nb5O9", "space_group": "P4/mmm", "property": "surface energy and work function", "of": {"face": "(0 0 1)", "terminations": ["half a plane of Sr, with O at 0.10 Å beneath it as cut", "half a plane of Sr, with 2 O at 1.84 Å beneath it as cut"]}, "method": {"name": "r²SCAN on a slab", "program": "dft", "known_error": "In our r²SCAN tests, work functions were 0.2 eV too low on average and up to 0.7 (37 faces of 16 crystals), and five elements' mean surface energies within 21% of measurement; compounds' are untested."}, "notes": ["The surface stress is rough: in our test on one face of a metal, it went from 0.8 to 1.9 N/m with the mesh and the thickness.", "The cut leaves half of one plane on each side, and a face that ends in a whole plane can have very different values.", "The cut breaks 34.8 Sr–O (2.77 to 2.94 Å) and 5.8 Nb–O (2.09 Å) bonds per nm², for the two new faces together.", "The slab's two sides differ, so its energy and stress are their means, and any pair of numbers is in the order of the terminations.", "The slab is bare and stoichiometric. A learned potential (PET-OMat) chose its cut and starting positions, from which r²SCAN relaxed it, with its middle held. A reconstruction may have been missed, and no other thickness was tried."], "structure": {"cell": {"a": 4.15, "c": 12.037}, "sites": [["Sr", "2g", 0, 0, 0.1696], ["Nb", "1c", 0.5, 0.5, 0], ["Nb", "2e", 0, 0.5, 0.5], ["Nb", "2h", 0.5, 0.5, 0.3353], ["O", "1b", 0, 0, 0.5], ["O", "2f", 0, 0.5, 0], ["O", "2h", 0.5, 0.5, 0.1612], ["O", "4i", 0, 0.5, 0.3226]], "relaxed_in": "r²SCAN", "starting_structure": "a measured one from the Crystallography Open Database", "slab": {"atoms": 32, "thickness_A": 12.0, "surface_cell": {"a": 4.15, "b": 8.3, "gamma": 90.0}}}, "values": {"mean_surface_energy_J_per_m2": 1.3, "work_function_eV": [3.8, 2.94], "mean_tensile_surface_stress_averaged_over_directions_N_per_m": 1.6, "outer_atoms_move_out_from_slab_middle_A": [{"Sr": -0.32}, {"Sr": -0.35}]}, "ground_state": {"method": "r²SCAN", "program": "dft", "energy_above_hull_meV_per_atom": 17, "magnetic_order": "none"}, "notes_on_the_results": {"notes": ["Another cut of this face gives 1.16 J/m², as the mean of its two sides."]}, "run_times": {"this_property": ["The learned potential PET-OMat, first guess at the structure, which DFT may not use (16 atoms): 11 s on 4 vCPUs (Intel Xeon).", "The learned potential PET-OMat, screening and relaxations of candidate slabs, 3 runs (at most 112 atoms): from 59 s (1 face) to 3.4 min (12 faces) on 16 vCPUs (Intel Xeon), summing to 6.3 min.", "r²SCAN relaxation in a fixed cell, 5 runs (cell with vacuum): from 77 s (16 atoms, 81 k-points, 7 steps) to 12 min (48 atoms, 27 k-points, 11 steps) on 16 vCPUs (AMD EPYC), summing to 41 min.", "r²SCAN single point (16 atoms, 196 k-points, cell with vacuum): 36 s on 4 vCPUs (AMD EPYC).", "r²SCAN single point, 8 runs: from 11 s (16 atoms, 1,120 k-points) to 2.2 min (32 atoms, 98 k-points, cell with vacuum) on 16 vCPUs, summing to 7.7 min.", "Together these used 15 vCPU-hours.", "These runs were for 5 cuts of its faces together."]}}